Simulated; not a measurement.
{"pair": "Ga–Rh", "atomic_numbers": [31, 45], "series": ["Short-range repulsion between Ga and another atom", "Short-range repulsion between Rh and another atom"], "about": "The energy of two neutral atoms as they're pushed together, over that of the separate atoms in the same method. It sets how an ion scatters and slows in plasma etching, sputtering and implantation. Each value is that of the lowest electronic state found with the nuclei at rest. A real collision can be too fast to stay in that state, and can eject electrons, and in a solid the neighbours change the last few eV.", "method": "All-electron calculations in PySCF, spin-unrestricted, with scalar relativity (spin-free X2C), Gaussian nuclei, density fitting and no spin–orbit coupling. The basis is Dyall's uncontracted all-electron triple-zeta one, to which we added even-tempered diffuse functions, and d and f functions in its gaps. It has no counterpoise correction. Of the functionals, r²SCAN is the main one, and only ωB97M-V has a term for dispersion.", "search": "At each distance r²SCAN searched the spins and the numbers of filled σ, π, δ and φ orbitals, in the like double-zeta basis, with real orbitals and the symmetry C2v. It moved one electron at a time, tried the neighbouring distances' configurations and orbitals, and tried opposite spins on the two atoms. The other methods ranked up to twelve of its configurations within 2 eV of its lowest, in that basis. Its own lowest few and each of theirs were then run in the triple-zeta basis, where each method gives its lowest. They all start from r²SCAN's orbitals, so they can miss a state that it puts higher or lacks, as where Hartree–Fock would part the two spins further, or slide into another of the same symmetry. No solution's stability was tested, so one may be a saddle point, and too high. For each free atom, up to eight within 2 eV were run in every method. A d-block atom was also run from every high-spin filling of its s and d orbitals, and of their hybrids. Under about 100 eV, Hartree–Fock then made a like search of its own for the pair, and gives the lower of its two results. MP2 and CCSD(T) weren't run on that search's states.", "correlated_methods": "CCSD(T) is unrestricted MP2 in the triple-zeta basis, plus the difference between CCSD(T) and MP2 in the double-zeta one, without its highest empty orbitals. For the pair it's the lowest over the configurations that are lowest in r²SCAN, ωB97M-V or MP2. A run with an amplitude over 0.6 has broken down, and isn't counted, for the pair or for an atom. CCSD(T) also needs the same Hartree–Fock determinant in both bases. So under 100 eV it isn't given where a jump in the difference between their MP2 correlation energies suggests otherwise, as at about 0.2% of points. MP2 and CCSD(T) correlate the outer 28 of the 76 electrons, and are given only at distances where a gap still lies between those and the rest. In MP2 tests of four heavy pairs that freeze shallow shells, that raised the repulsion by up to 4% at 20 to 110 eV, and by up to 16% at a few eV.", "formulas": "ZBL, Kr–C and Molière aren't calculations of this pair. They're the general screened Coulomb formulas that simulators of sputtering and implantation use, with the last two on Firsov's screening length, as in SDTrimSP's manual (Mutzke et al., report IPP 2019-02).", "numerical_checks": "A sample of 89 pairs was searched again, about twice as widely. Atoms with open d shells are the hardest to search, and there is one such atom in 39 of those pairs, and two in 14. Of the sample's 1845 distances, the second search was over 0.05 eV lower at 5 (at worst by 0.08 eV, for Mg–La at 2.2 Å, or 4% of its energy of 2.11 eV), and the first at 4 (at worst by 0.12 eV, for Br–Zr at 2 Å, or 7.1% of its energy of -1.67 eV). At 24 test geometries of 12 pairs, a much finer grid, exact integrals on the same density, and dropping fewer nearly dependent functions each moved r²SCAN's repulsion by at most 0.004 eV, and at most 0.7%.", "lab_check": "This sort of pair hasn't been checked against measurements, which we have only for pairs of noble gases. Pairs of noble gases missed our check against 26 curves of 14 pairs, which were fitted to the scattering of fast beams between 1954 and 1974, and mostly come from one review (Leonas, Sov. Phys. Usp. 15, 266 (1973)). At the middles of those curves, from 0.4 to 78 eV, r²SCAN's closest approach is off by a mean 5.4% (the mark was 5%, the signed mean is +3.7% and the worst 13%), CCSD(T)'s by 5.4% and the ZBL formula's by 9.7%. In its changes between pairs, of a mean 0.61 Å, r²SCAN is off by 21% (the mark was a third), with the right sign in 219 of the 222 over 0.1 Å.", "doubts": ["Some of these results are doubtful; see the notes after them."], "free_atoms_in_r²SCAN": {"Ga": {"spin": 1, "highest_filled_level_eV": -3.18}, "Rh": {"spin": 3, "highest_filled_level_eV": -4.94, "spin_in_other_methods": {"LDA": 1}}}, "energies_eV": [{"distance_Å": 0.3, "r²SCAN": 8751.7, "LDA": 8731.4, "PBE0": 8747.6, "ωB97M-V": 8752.3, "Hartree–Fock": 8760.8, "ZBL": 8887.4, "Kr–C": 8613.3, "Molière": 9048.5}, {"distance_Å": 0.35, "r²SCAN": 5863.4, "LDA": 5846.3, "PBE0": 5859.7, "ωB97M-V": 5863.7, "Hartree–Fock": 5870.1, "ZBL": 5977.8, "Kr–C": 5801.3, "Molière": 6362.4}, {"distance_Å": 0.4, "r²SCAN": 4068.7, "LDA": 4054.7, "PBE0": 4065.9, "ωB97M-V": 4069.3, "Hartree–Fock": 4074.2, "ZBL": 4160.1, "Kr–C": 4032.5, "Molière": 4616.0}, {"distance_Å": 0.45, "r²SCAN": 2934.4, "LDA": 2922.7, "PBE0": 2932.8, "ωB97M-V": 2935.7, "Hartree–Fock": 2941.7, "ZBL": 2975.3, "Kr–C": 2875.3, "Molière": 3424.8}, {"distance_Å": 0.5, "r²SCAN": 2123.3, "LDA": 2113.7, "PBE0": 2122.0, "ωB97M-V": 2124.2, "Hartree–Fock": 2128.8, "ZBL": 2175.8, "Kr–C": 2093.8, "Molière": 2583.3}, {"distance_Å": 0.6, "r²SCAN": 1108.4, "LDA": 1102.0, "PBE0": 1107.8, "ωB97M-V": 1109.2, "Hartree–Fock": 1111.5, "ZBL": 1225.8, "Kr–C": 1168.2, "Molière": 1521.9}, {"distance_Å": 0.7, "r²SCAN": 623.8, "LDA": 619.0, "PBE0": 623.6, "ωB97M-V": 624.5, "Hartree–Fock": 626.8, "ZBL": 727.8, "Kr–C": 686.9, "Molière": 925.8}, {"distance_Å": 0.8, "r²SCAN": 375.0, "LDA": 370.9, "PBE0": 375.1, "ωB97M-V": 375.7, "Hartree–Fock": 378.8, "MP2": 373.3, "CCSD(T)": 374.4, "ZBL": 449.2, "Kr–C": 420.0, "Molière": 575.7}, {"distance_Å": 0.9, "r²SCAN": 233.7, "LDA": 230.0, "PBE0": 234.0, "ωB97M-V": 234.4, "Hartree–Fock": 238.0, "MP2": 232.2, "CCSD(T)": 233.5, "ZBL": 285.8, "Kr–C": 264.3, "Molière": 363.8}, {"distance_Å": 1.0, "r²SCAN": 147.1, "LDA": 143.8, "PBE0": 147.6, "ωB97M-V": 147.9, "Hartree–Fock": 151.7, "MP2": 146.0, "CCSD(T)": 147.3, "ZBL": 186.5, "Kr–C": 170.0, "Molière": 232.9}, {"distance_Å": 1.1, "r²SCAN": 92.56, "LDA": 89.52, "PBE0": 93.19, "ωB97M-V": 93.42, "Hartree–Fock": 97.63, "MP2": 91.79, "CCSD(T)": 92.93, "ZBL": 124.3, "Kr–C": 111.2, "Molière": 150.6}, {"distance_Å": 1.2, "r²SCAN": 57.44, "LDA": 54.73, "PBE0": 58.1, "ωB97M-V": 58.25, "Hartree–Fock": 62.45, "MP2": 55.79, "CCSD(T)": 57.74, "ZBL": 84.47, "Kr–C": 73.64, "Molière": 98.16}, {"distance_Å": 1.3, "r²SCAN": 34.75, "LDA": 32.35, "PBE0": 35.28, "ωB97M-V": 35.28, "Hartree–Fock": 39.82, "MP2": 33.26, "CCSD(T)": 34.94, "ZBL": 58.39, "Kr–C": 49.27, "Molière": 64.44}, {"distance_Å": 1.4, "r²SCAN": 20.3, "LDA": 18.13, "PBE0": 20.74, "ωB97M-V": 20.65, "Hartree–Fock": 24.94, "MP2": 18.83, "CCSD(T)": 20.41, "ZBL": 41.02, "Kr–C": 33.23, "Molière": 42.56}, {"distance_Å": 1.5, "r²SCAN": 11.17, "LDA": 9.154, "PBE0": 11.56, "ωB97M-V": 11.42, "Hartree–Fock": 15.59, "MP2": 9.707, "CCSD(T)": 11.23, "ZBL": 29.23, "Kr–C": 22.55, "Molière": 28.25}, {"distance_Å": 1.6, "r²SCAN": 5.427, "LDA": 3.509, "PBE0": 5.781, "ωB97M-V": 5.6, "Hartree–Fock": 9.749, "MP2": 3.943, "CCSD(T)": 5.455, "ZBL": 21.11, "Kr–C": 15.39, "Molière": 18.84}, {"distance_Å": 1.8, "r²SCAN": -0.334, "LDA": -2.123, "PBE0": -0.02, "ωB97M-V": -0.222, "Hartree–Fock": 3.471, "MP2": -1.898, "CCSD(T)": -0.356, "ZBL": 11.4, "Kr–C": 7.26, "Molière": 8.471}, {"distance_Å": 2.0, "r²SCAN": -2.277, "LDA": -3.982, "PBE0": -1.98, "ωB97M-V": -2.168, "Hartree–Fock": 1.004, "MP2": -3.955, "CCSD(T)": -2.347, "ZBL": 6.409, "Kr–C": 3.471, "Molière": 3.856}], "closest_approach": {"about": "The turning point of a head-on collision with that energy in the centre-of-mass frame, by interpolating each method's energies.", "values": [{"energy_eV": 1, "distance_Å": {"r²SCAN": 1.731, "LDA": 1.666, "PBE0": 1.745, "ωB97M-V": 1.736, "MP2": 1.677, "CCSD(T)": 1.73, "ZBL": 2.718, "Kr–C": 2.344, "Molière": 2.349}, "formulas'_errors_in_%_of_r²SCAN's_distance": {"ZBL": 57.0, "Kr–C": 35.4, "Molière": 35.7}, "of_the_methods_but_Hartree–Fock": {"spread_in_%_of_r²SCAN's_distance": 4.6, "against_ZBL": "all stop the atoms closer together"}}, {"energy_eV": 3, "distance_Å": {"r²SCAN": 1.661, "LDA": 1.612, "PBE0": 1.671, "ωB97M-V": 1.665, "Hartree–Fock": 1.826, "MP2": 1.622, "CCSD(T)": 1.662, "ZBL": 2.281, "Kr–C": 2.04, "Molière": 2.064}, "formulas'_errors_in_%_of_r²SCAN's_distance": {"ZBL": 37.3, "Kr–C": 22.8, "Molière": 24.3}, "of_the_methods_but_Hartree–Fock": {"spread_in_%_of_r²SCAN's_distance": 3.6, "against_ZBL": "all stop the atoms closer together"}}, {"energy_eV": 10, "distance_Å": {"r²SCAN": 1.517, "LDA": 1.488, "PBE0": 1.523, "ωB97M-V": 1.52, "Hartree–Fock": 1.595, "MP2": 1.496, "CCSD(T)": 1.518, "ZBL": 1.845, "Kr–C": 1.714, "Molière": 1.758}, "formulas'_errors_in_%_of_r²SCAN's_distance": {"ZBL": 21.6, "Kr–C": 13.0, "Molière": 15.9}, "of_the_methods_but_Hartree–Fock": {"spread_in_%_of_r²SCAN's_distance": 2.3, "against_ZBL": "all stop the atoms closer together"}}, {"energy_eV": 30, "distance_Å": {"r²SCAN": 1.328, "LDA": 1.314, "PBE0": 1.331, "ωB97M-V": 1.331, "Hartree–Fock": 1.361, "MP2": 1.319, "CCSD(T)": 1.329, "ZBL": 1.492, "Kr–C": 1.426, "Molière": 1.485}, "formulas'_errors_in_%_of_r²SCAN's_distance": {"ZBL": 12.3, "Kr–C": 7.4, "Molière": 11.8}, "of_the_methods_but_Hartree–Fock": {"spread_in_%_of_r²SCAN's_distance": 1.3, "against_ZBL": "all stop the atoms closer together"}}, {"energy_eV": 100, "distance_Å": {"r²SCAN": 1.083, "LDA": 1.077, "PBE0": 1.085, "ωB97M-V": 1.085, "Hartree–Fock": 1.095, "MP2": 1.082, "CCSD(T)": 1.084, "ZBL": 1.156, "Kr–C": 1.125, "Molière": 1.196}, "formulas'_errors_in_%_of_r²SCAN's_distance": {"ZBL": 6.7, "Kr–C": 3.9, "Molière": 10.4}, "of_the_methods_but_Hartree–Fock": {"spread_in_%_of_r²SCAN's_distance": 0.8, "against_ZBL": "all stop the atoms closer together"}}, {"energy_eV": 300, "distance_Å": {"r²SCAN": 0.847, "LDA": 0.844, "PBE0": 0.847, "ωB97M-V": 0.847, "Hartree–Fock": 0.85, "MP2": 0.846, "CCSD(T)": 0.847, "ZBL": 0.889, "Kr–C": 0.872, "Molière": 0.943}, "formulas'_errors_in_%_of_r²SCAN's_distance": {"ZBL": 5.0, "Kr–C": 3.0, "Molière": 11.4}, "of_the_methods_but_Hartree–Fock": {"spread_in_%_of_r²SCAN's_distance": 0.4, "against_ZBL": "all stop the atoms closer together"}}, {"energy_eV": 1000, "distance_Å": {"r²SCAN": 0.617, "LDA": 0.616, "PBE0": 0.617, "ωB97M-V": 0.617, "Hartree–Fock": 0.618, "ZBL": 0.638, "Kr–C": 0.628, "Molière": 0.684}, "formulas'_errors_in_%_of_r²SCAN's_distance": {"ZBL": 3.4, "Kr–C": 1.8, "Molière": 10.9}, "of_the_methods_but_Hartree–Fock": {"spread_in_%_of_r²SCAN's_distance": 0.2, "against_ZBL": "all stop the atoms closer together"}}, {"energy_eV": 3000, "distance_Å": {"r²SCAN": 0.4466, "LDA": 0.446, "PBE0": 0.4465, "ωB97M-V": 0.4467, "Hartree–Fock": 0.447, "ZBL": 0.4487, "Kr–C": 0.4435, "Molière": 0.4732}, "formulas'_errors_in_%_of_r²SCAN's_distance": {"ZBL": 0.5, "Kr–C": -0.7, "Molière": 6.0}, "of_the_methods_but_Hartree–Fock": {"spread_in_%_of_r²SCAN's_distance": 0.2, "against_ZBL": "all stop the atoms closer together"}}]}, "momentum_transfer_cross_section": {"about": "The classical scattering integral of 1 − cos θ over the impact area, at that energy in the centre-of-mass frame, by our own quadrature. A calculated curve counts only where it's positive, so the pair's attraction is left out. The nuclear stopping is the energy that the moving atom loses to one at rest, integrated over the impact area, and so is that area times half its loss in a head-on collision. It's for the elements' mean masses, and leaves out electronic stopping.", "values": [{"energy_eV": 100, "area_Å²": {"r²SCAN": 4.24, "LDA": 4.19, "PBE0": 4.26, "ωB97M-V": 4.26, "MP2": 4.22, "CCSD(T)": 4.25, "ZBL": 4.89, "Kr–C": 4.61, "Molière": 5.12}, "formulas'_errors_in_%_of_r²SCAN's_area": {"ZBL": 15.3, "Kr–C": 8.6, "Molière": 20.8}, "nuclear_stopping": {"Ga on Rh": {"energy_in_the_laboratory_eV": 168, "eV_Å²": {"r²SCAN": 343.0, "ZBL": 395.0}}, "Rh on Ga": {"energy_in_the_laboratory_eV": 248, "eV_Å²": {"r²SCAN": 506.0, "ZBL": 583.0}}}}, {"energy_eV": 300, "area_Å²": {"r²SCAN": 2.7, "LDA": 2.68, "PBE0": 2.7, "ωB97M-V": 2.71, "MP2": 2.7, "CCSD(T)": 2.7, "ZBL": 2.97, "Kr–C": 2.85, "Molière": 3.29}, "formulas'_errors_in_%_of_r²SCAN's_area": {"ZBL": 9.9, "Kr–C": 5.6, "Molière": 21.8}, "nuclear_stopping": {"Ga on Rh": {"energy_in_the_laboratory_eV": 503, "eV_Å²": {"r²SCAN": 654.0, "ZBL": 719.0}}, "Rh on Ga": {"energy_in_the_laboratory_eV": 743, "eV_Å²": {"r²SCAN": 966.0, "ZBL": 1060.0}}}}, {"energy_eV": 1000, "area_Å²": {"r²SCAN": 1.47, "LDA": 1.46, "PBE0": 1.47, "ωB97M-V": 1.47, "ZBL": 1.59, "Kr–C": 1.54, "Molière": 1.82}, "formulas'_errors_in_%_of_r²SCAN's_area": {"ZBL": 8.2, "Kr–C": 4.8, "Molière": 24.3}, "nuclear_stopping": {"Ga on Rh": {"energy_in_the_laboratory_eV": 1678, "eV_Å²": {"r²SCAN": 1190.0, "ZBL": 1280.0}}, "Rh on Ga": {"energy_in_the_laboratory_eV": 2476, "eV_Å²": {"r²SCAN": 1750.0, "ZBL": 1890.0}}}}, {"energy_eV": 3000, "area_Å²": {"r²SCAN": 0.798, "LDA": 0.796, "PBE0": 0.797, "ωB97M-V": 0.798, "ZBL": 0.82, "Kr–C": 0.8, "Molière": 0.934}, "formulas'_errors_in_%_of_r²SCAN's_area": {"ZBL": 2.8, "Kr–C": 0.3, "Molière": 17.1}, "nuclear_stopping": {"Ga on Rh": {"energy_in_the_laboratory_eV": 5033, "eV_Å²": {"r²SCAN": 1930.0, "ZBL": 1990.0}}, "Rh on Ga": {"energy_in_the_laboratory_eV": 7428, "eV_Å²": {"r²SCAN": 2850.0, "ZBL": 2930.0}}}}]}, "electronic_states": {"about": "In r²SCAN. The screening is the energy as a share of the bare nuclei's repulsion. The spin is the excess of electrons with one spin over those with the other, or 2S. Where S² is well over S(S + 1), the determinant mixes several spin states, and its spin needn't be the true ground state's. Other methods' spins are given where their lowest configuration's differs. A dipole is positive if the second atom's end is. The next configuration's energy is over the lowest's, and is given only where one that was run lies within 1 eV. It has to differ in its numbers of σ, π, δ or φ electrons, or of doubly filled orbitals.", "values": [{"distance_Å": 0.3, "screening": 0.131, "electrons": "30 σ, 32 π, 12 δ, 2 φ", "spin": 0, "S²": 1.0, "highest_filled_level_eV": -4.29, "dipole_D": -1.79, "spin_in_other_methods": {"LDA": 2, "PBE0": 2, "ωB97M-V": 2, "Hartree–Fock": 2}, "next_configuration_eV": 0.94, "starts_tried": 14}, {"distance_Å": 0.35, "screening": 0.102, "electrons": "29 σ, 35 π, 12 δ", "spin": 2, "S²": 2.01, "highest_filled_level_eV": -4.76, "dipole_D": -0.39, "next_configuration_eV": 0.54, "starts_tried": 13}, {"distance_Å": 0.4, "screening": 0.081, "electrons": "29 σ, 35 π, 12 δ", "spin": 2, "S²": 2.01, "highest_filled_level_eV": -5.21, "dipole_D": 0.03, "next_configuration_eV": 0.78, "starts_tried": 15}, {"distance_Å": 0.45, "screening": 0.0657, "electrons": "30 σ, 34 π, 12 δ", "spin": 2, "S²": 2.05, "highest_filled_level_eV": -5.63, "dipole_D": 1.29, "starts_tried": 14}, {"distance_Å": 0.5, "screening": 0.0529, "electrons": "32 σ, 32 π, 12 δ", "spin": 0, "S²": 0.0, "highest_filled_level_eV": -4.49, "dipole_D": -2.04, "spin_in_other_methods": {"Hartree–Fock": 2}, "next_configuration_eV": 0.06, "starts_tried": 11}, {"distance_Å": 0.6, "screening": 0.0331, "electrons": "32 σ, 32 π, 12 δ", "spin": 0, "S²": 0.0, "highest_filled_level_eV": -4.64, "dipole_D": -1.11, "starts_tried": 8}, {"distance_Å": 0.7, "screening": 0.0217, "electrons": "32 σ, 32 π, 12 δ", "spin": 0, "S²": 0.0, "highest_filled_level_eV": -4.7, "dipole_D": -1.05, "starts_tried": 7}, {"distance_Å": 0.8, "screening": 0.0149, "electrons": "32 σ, 32 π, 12 δ", "spin": 0, "S²": 0.0, "highest_filled_level_eV": -4.64, "dipole_D": -1.17, "next_configuration_eV": 0.95, "starts_tried": 7}, {"distance_Å": 0.9, "screening": 0.0105, "electrons": "32 σ, 32 π, 12 δ", "spin": 0, "S²": 0.0, "highest_filled_level_eV": -4.49, "dipole_D": -1.41, "spin_in_other_methods": {"Hartree–Fock": 2}, "next_configuration_eV": 0.43, "starts_tried": 7}, {"distance_Å": 1.0, "screening": 0.00732, "electrons": "32 σ, 32 π, 12 δ", "spin": 0, "S²": 0.0, "highest_filled_level_eV": -4.36, "dipole_D": -1.39, "spin_in_other_methods": {"Hartree–Fock": 2}, "next_configuration_eV": 0.29, "starts_tried": 11}, {"distance_Å": 1.1, "screening": 0.00507, "electrons": "32 σ, 32 π, 12 δ", "spin": 0, "S²": 0.0, "highest_filled_level_eV": -4.16, "dipole_D": -0.62, "spin_in_other_methods": {"Hartree–Fock": 2}, "next_configuration_eV": 0.61, "starts_tried": 8}, {"distance_Å": 1.2, "screening": 0.00343, "electrons": "32 σ, 32 π, 12 δ", "spin": 0, "S²": 0.0, "highest_filled_level_eV": -3.81, "dipole_D": 0.69, "spin_in_other_methods": {"Hartree–Fock": 2}, "next_configuration_eV": 0.45, "starts_tried": 8}, {"distance_Å": 1.3, "screening": 0.00225, "electrons": "32 σ, 32 π, 12 δ", "spin": 0, "S²": 0.0, "highest_filled_level_eV": -3.86, "dipole_D": 1.16, "next_configuration_eV": 0.89, "starts_tried": 15}, {"distance_Å": 1.4, "screening": 0.00142, "electrons": "32 σ, 32 π, 12 δ", "spin": 0, "S²": 0.0, "highest_filled_level_eV": -4.23, "dipole_D": 1.08, "starts_tried": 14}, {"distance_Å": 1.5, "screening": 0.000834, "electrons": "32 σ, 32 π, 12 δ", "spin": 0, "S²": 0.0, "highest_filled_level_eV": -4.36, "dipole_D": 0.99, "starts_tried": 14}, {"distance_Å": 1.6, "screening": 0.000432, "electrons": "32 σ, 32 π, 12 δ", "spin": 0, "S²": 0.0, "highest_filled_level_eV": -4.12, "dipole_D": 0.97, "starts_tried": 14}, {"distance_Å": 1.8, "screening": -3e-05, "electrons": "32 σ, 32 π, 12 δ", "spin": 0, "S²": 0.0, "highest_filled_level_eV": -3.88, "dipole_D": 1.03, "spin_in_other_methods": {"Hartree–Fock": 2}, "next_configuration_eV": 0.46, "starts_tried": 17}, {"distance_Å": 2.0, "screening": -0.000227, "electrons": "32 σ, 32 π, 12 δ", "spin": 0, "S²": 0.0, "highest_filled_level_eV": -3.77, "dipole_D": 1.09, "spin_in_other_methods": {"Hartree–Fock": 2}, "next_configuration_eV": 0.05, "starts_tried": 17}]}, "convergence_with_the_basis": [{"distance_Å": 0.45, "r²SCAN_eV": {"double_zeta": 2979.6, "triple_zeta": 2934.4, "quadruple_zeta": 2929.0}, "triple_over_quadruple_in_%": 0.2}, {"distance_Å": 0.8, "r²SCAN_eV": {"double_zeta": 378.9, "triple_zeta": 375.0, "quadruple_zeta": 373.7}, "triple_over_quadruple_in_%": 0.3}, {"distance_Å": 1.3, "r²SCAN_eV": {"double_zeta": 35.16, "triple_zeta": 34.75, "quadruple_zeta": 34.65}, "triple_over_quadruple_in_%": 0.3}, {"distance_Å": 1.6, "r²SCAN_eV": {"double_zeta": 5.562, "triple_zeta": 5.427, "quadruple_zeta": 5.402}, "triple_over_quadruple_in_%": 0.5}], "against_VASP": {"about": "How close VASP's PAW files can come. These are other runs than those above: r²SCAN without spin and with Fermi smearing of 0.3 eV, for the pair and its atoms, so that both codes treat spin and occupations alike. The values are free energies. VASP had its PBE-made files, a cubic box of 11 Å and the stated cutoff. Its error is against PySCF with all electrons, and includes those of its frozen cores, its overlapping spheres, its cutoff and its box, and that of PySCF's basis. The box's reached 3.5% in tests with Cs, at 3 eV. VASP's error is given as a percentage only where the all-electron repulsion is over 3 eV. A null is a run that didn't converge or finish, as VASP's may not where its spheres overlap far.", "values": [{"distance_Å": 1.0, "all_electrons_eV": 146.9, "VASP_eV": {"Ga and Rh at 400 eV": 56.26, "Ga_d and Rh_pv at 400 eV": 115.2, "Ga_sv_GW and Rh_sv_GW at 900 eV": 167.6}, "error_in_%": {"Ga and Rh at 400 eV": -61.7, "Ga_d and Rh_pv at 400 eV": -21.6, "Ga_sv_GW and Rh_sv_GW at 900 eV": 14.0}}, {"distance_Å": 1.1, "all_electrons_eV": 92.43, "VASP_eV": {"Ga and Rh at 400 eV": 37.05, "Ga_d and Rh_pv at 400 eV": 66.24, "Ga_sv_GW and Rh_sv_GW at 900 eV": 96.95}, "error_in_%": {"Ga and Rh at 400 eV": -59.9, "Ga_d and Rh_pv at 400 eV": -28.3, "Ga_sv_GW and Rh_sv_GW at 900 eV": 4.9}}, {"distance_Å": 1.2, "all_electrons_eV": 57.32, "VASP_eV": {"Ga and Rh at 400 eV": 23.95, "Ga_d and Rh_pv at 400 eV": 38.85, "Ga_sv_GW and Rh_sv_GW at 900 eV": 57.8}, "error_in_%": {"Ga and Rh at 400 eV": -58.2, "Ga_d and Rh_pv at 400 eV": -32.2, "Ga_sv_GW and Rh_sv_GW at 900 eV": 0.8}}, {"distance_Å": 1.3, "all_electrons_eV": 34.66, "VASP_eV": {"Ga and Rh at 400 eV": 15.14, "Ga_d and Rh_pv at 400 eV": 23.52, "Ga_sv_GW and Rh_sv_GW at 900 eV": 34.74}, "error_in_%": {"Ga and Rh at 400 eV": -56.3, "Ga_d and Rh_pv at 400 eV": -32.1, "Ga_sv_GW and Rh_sv_GW at 900 eV": 0.2}}, {"distance_Å": 1.4, "all_electrons_eV": 20.24, "VASP_eV": {"Ga and Rh at 400 eV": 9.182, "Ga_d and Rh_pv at 400 eV": 14.53, "Ga_sv_GW and Rh_sv_GW at 900 eV": 20.36}, "error_in_%": {"Ga and Rh at 400 eV": -54.6, "Ga_d and Rh_pv at 400 eV": -28.2, "Ga_sv_GW and Rh_sv_GW at 900 eV": 0.6}}, {"distance_Å": 1.5, "all_electrons_eV": 11.1, "VASP_eV": {"Ga and Rh at 400 eV": 5.043, "Ga_d and Rh_pv at 400 eV": 8.764, "Ga_sv_GW and Rh_sv_GW at 900 eV": 11.2}, "error_in_%": {"Ga and Rh at 400 eV": -54.6, "Ga_d and Rh_pv at 400 eV": -21.0, "Ga_sv_GW and Rh_sv_GW at 900 eV": 1.0}}, {"distance_Å": 1.6, "all_electrons_eV": 5.309, "VASP_eV": {"Ga and Rh at 400 eV": 2.104, "Ga_d and Rh_pv at 400 eV": 4.712, "Ga_sv_GW and Rh_sv_GW at 900 eV": 5.387}, "error_in_%": {"Ga and Rh at 400 eV": -60.4, "Ga_d and Rh_pv at 400 eV": -11.2, "Ga_sv_GW and Rh_sv_GW at 900 eV": 1.5}}, {"distance_Å": 1.8, "all_electrons_eV": -0.56, "VASP_eV": {"Ga and Rh at 400 eV": -1.4, "Ga_d and Rh_pv at 400 eV": -0.359, "Ga_sv_GW and Rh_sv_GW at 900 eV": -0.533}}, {"distance_Å": 2.0, "all_electrons_eV": -2.618, "VASP_eV": {"Ga and Rh at 400 eV": -2.85, "Ga_d and Rh_pv at 400 eV": -2.542, "Ga_sv_GW and Rh_sv_GW at 900 eV": -2.608}}, {"distance_Å": 2.2, "all_electrons_eV": -3.077, "VASP_eV": {"Ga and Rh at 400 eV": -3.163, "Ga_d and Rh_pv at 400 eV": -3.057, "Ga_sv_GW and Rh_sv_GW at 900 eV": -3.07}}]}, "notes_on_the_results": {"doubts": ["At 1.5, 1.6, 1.8, 2 Å MP2 is over 1.5 eV and over 10% from CCSD(T), so its second order isn't enough there."]}, "run_times": ["a free atom's levels in PySCF, in r²SCAN and then Hartree–Fock, to choose its frozen core, 2 runs (1 atoms): 3 to 23 s each on 16 vCPUs (AMD EPYC).", "all-electron runs of a free atom in PySCF: a search of its configurations in r²SCAN, and then LDA, PBE0, ωB97M-V, Hartree–Fock, MP2 and CCSD(T), 2 runs (1 atoms): 23 to 264 s each on 16 vCPUs (AMD EPYC).", "all-electron runs of the pair at each distance in PySCF: a search of its configurations in r²SCAN, and then LDA, PBE0, ωB97M-V, Hartree–Fock, MP2 and CCSD(T) (2 atoms): 2,281 s on 32 vCPUs (AMD EPYC).", "a search of the pair's configurations, in all-electron Hartree–Fock in PySCF (2 atoms): 1,741 s on 16 vCPUs (Intel Xeon).", "all-electron runs of a free atom in PySCF, from each high-spin filling of its s and d orbitals: r²SCAN, LDA, PBE0, ωB97M-V, Hartree–Fock, MP2 and CCSD(T) (1 atoms): 146 s on 16 vCPUs (AMD EPYC).", "all-electron r²SCAN single points without spin in PySCF, of the pair and its atoms (2 atoms): 170 s on 16 vCPUs (AMD EPYC)."]}